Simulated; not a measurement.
{"formula": "La2MgNi4Sb3", "space_group": "P-4m2", "property": "relaxed structure and formation energy", "method": {"name": "r²SCAN", "program": "dft", "known_error": "On compounds other than oxides and halides in our tests, it missed measured formation enthalpies by 0.06 eV per atom and volumes by 1.6% on average. Its competing phases and elements may have used any of our builds. Put on one zero, their energies agreed within 0.13 meV per atom in nine of ten, but about one magnetic run in fifty ended in another state."}, "notes": ["A learned potential took the relaxation's first steps, and DFT finished it. No distortion of lower symmetry was looked for, except any that an order of spins or orbitals brings, so the crystal may be unstable against one.", "The values with spin–orbit coupling rest on a further run, with no atom moved. All the others leave it out.", "The hull is built from a list of measured and predicted phases of these elements, in the same method. Most of those were relaxed by a learned potential and then loosely by DFT, which in a few left the potential's cell as it was.", "In our tests the cohesive energies of 22 transition metals missed by 0.4 eV per atom on average, and a compound carries its elements' errors in proportion.", "The states at the Fermi level are averaged over about 0.1 eV.", "A label such as Ni1 counts that element's sites, in the structure's order.", "Our list of phases has no other structure of this formula, so none was compared."], "values": {"formation_energy_eV_per_atom": -0.701, "energy_above_hull_meV_per_atom": 45, "cohesive_energy_eV_per_atom": 4.28, "band_gap_eV": 0.0, "states_at_fermi_level_per_eV_per_atom": 0.56, "unenhanced_sommerfeld_coefficient_mJ_per_K2_per_mol_of_atoms": 1.32, "density_g_per_cm3": 7.56, "volume_Å3_per_atom": 19.81, "magnetic_order": "none", "formation_energy_with_spin_orbit_eV_per_atom": -0.699, "band_gap_with_spin_orbit_eV": 0.0, "states_at_fermi_level_with_spin_orbit_per_eV_per_atom": 0.56, "dimensions_of_bonding": 3, "is_polar": false, "nearest_neighbours_Å": {"Ni–Sb": 2.5, "Mg–Ni": 2.57, "La–Ni": 3.29}, "neighbours": {"La": "8 Ni (4 at 3.29 and 4 at 3.38 Å), 6 Sb (4 at 3.30 and 2 at 3.49 Å) and 2 Mg at 3.49 Å [1 more Sb at 3.76 Å]", "Mg": "4 Ni at 2.57 Å, 4 Sb at 3.10 Å and 4 La at 3.49 Å [distorted cuboctahedron]", "Ni1 and Ni2": "4 Sb at 2.55 Å, 4 Ni at 3.10 Å and 4 La at 3.29 Å", "Ni3": "3 Sb (1 at 2.50 and 2 at 2.57 Å), 2 Mg at 2.57 Å and 4 La at 3.38 Å", "Sb1": "4 Ni at 2.57 Å, 4 Mg at 3.10 Å and 4 La at 3.49 Å [distorted cuboctahedron]", "Sb2": "5 Ni (1 at 2.50 and 4 at 2.55 Å) and 4 La at 3.30 Å [1 more La at 3.76 Å]"}, "lowest_mixture_of_other_formulas": [{"formula": "LaSb", "space_group": "Fm-3m", "share_of_atoms": 0.4, "formation_energy_eV_per_atom": -1.534, "structure_is_from": "the Materials Project"}, {"formula": "MgNiSb", "space_group": "F-43m", "share_of_atoms": 0.3, "formation_energy_eV_per_atom": -0.439, "structure_is_from": "the Materials Project"}, {"formula": "Ni", "share_of_atoms": 0.3}], "energy_above_that_mixture_meV_per_atom": 45}, "structure": {"cell": {"a": 4.38, "c": 10.326}, "sites": [["La", "2g", 0, 0.5, 0.2628], ["Mg", "1a", 0, 0, 0], ["Ni", "1c", 0.5, 0.5, 0.5], ["Ni", "1d", 0, 0, 0.5], ["Ni", "2g", 0, 0.5, 0.8691], ["Sb", "1b", 0.5, 0.5, 0], ["Sb", "2g", 0, 0.5, 0.6273]], "relaxed_in": "r²SCAN", "before_relaxation": {"source": "a calculated one from the Alexandria database", "space_group": "P-4m2", "cell": {"a": 4.419, "c": 10.295}, "sites": [["La", "2g", 0, 0.5, 0.2642], ["Mg", "1a", 0, 0, 0], ["Ni", "1c", 0.5, 0.5, 0.5], ["Ni", "1d", 0, 0, 0.5], ["Ni", "2g", 0, 0.5, 0.8713], ["Sb", "1b", 0.5, 0.5, 0], ["Sb", "2g", 0, 0.5, 0.6283]]}}, "notes_on_the_results": {"notes": ["The formation energy is relative to double hcp La, hcp Mg, ferromagnetic fcc Ni and rhombohedral Sb.", "No lower state came from starting with parallel or opposed spins."]}, "run_times": {"relaxation_and_ground_state": ["The learned potential PET-OMat, first guess at the structure, which DFT may not use (10 atoms): 12 s on 4 vCPUs (AMD EPYC).", "r²SCAN single point, 12 runs (10 atoms): from 15 s (192 k-points, light settings) to 50 s (192 k-points, spin-polarised, light settings) on 4 vCPUs (AMD EPYC), summing to 6.6 min.", "r²SCAN single point, 2 runs (20 atoms, spin-polarised, light settings): 15 s (98 k-points) and 29 s (128 k-points) on 16 vCPUs (AMD EPYC).", "r²SCAN relaxation (10 atoms, 196 k-points, 5 steps): 32 s on 4 vCPUs (AMD EPYC).", "r²SCAN single point with band energies (10 atoms, 256 k-points, bands at 115 k-points): 15 s on 16 vCPUs (AMD EPYC).", "r²SCAN single point with density of states (10 atoms, 147 k-points, 1,176-point k-mesh for the density of states): 15 s on 16 vCPUs (AMD EPYC).", "r²SCAN+SOC single point with density of states (10 atoms, 147 k-points, 1,176-point k-mesh for the density of states): 46 s on 16 vCPUs (AMD EPYC).", "Together these used 61 vCPU-minutes."]}}